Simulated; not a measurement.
{"formula": "Ni2Al", "space_group": "Pnma", "property": "optical response and colour of a metal", "method": {"name": "r²SCAN", "program": "dft", "known_error": "In our tests on 21 metals, its reflectance near 633 nm missed the measured one by 4 percentage points in the median, but by 19 to 28 in copper, TiN and AuAl₂, and in an earlier test by 38 in VN."}, "notes": ["The spectrum is that of independent particles, without local fields or spin–orbit coupling. The free electrons' damping isn't calculated, but taken as 0.1 eV. The transitions between bands are smeared by 0.1 eV, and their lifetimes, which would smooth peaks and dips, are left out.", "A reflectance is a flat surface's at normal incidence, and the colour is that of its mirror reflection in daylight. They and ε are means over polarisations. The film is free-standing and has that mean ε, and the sunlight is AM1.5G. The sphere is far smaller than the wavelength, and a value for a range is a mean over photon energy.", "The lowest plasmon is taken as the first energy at which ε₁ rises through zero with an ε₂ under 2, or under 5 if that zero is sharp. The strongest peak of energy loss can lie far higher. Over 8 eV ε₁ often grazes zero, so the plasmon can be many eV wide, and another zero could have counted. Its energy hasn't been tested against measurement."], "structure": {"cell": {"a": 5.95, "b": 2.692, "c": 8.454}, "sites": [["Ni", "4c", 0.0989, 0.25, 0.0958], ["Ni", "4c", 0.1499, 0.25, 0.4211], ["Al", "4c", 0.1256, 0.25, 0.7296]], "relaxed_in": "r²SCAN", "starting_structure": "a calculated one from the Alexandria database"}, "values": {"unscreened_plasma_energy_of_free_electrons_eV": 5.1, "least_unscreened_plasma_energy_over_polarisations_eV": 4.95, "polarisation_of_plasmon_and_onset": "none, as they are those of the mean ε", "lowest_plasmon_eV": 17.65, "interband_onset_eV": null, "reflectance_percent": {"450 nm": 44, "550 nm": 54, "633 nm": 59, "650 nm": 59}, "permittivity_at_633_nm": {"ε1": -6.0, "ε2": 13}, "interband_ε2": {"0.5 eV": 64, "0.75 eV": 32, "1 eV": 24, "1.25 eV": 20, "1.5 eV": 17, "2 eV": 13, "3 eV": 8.2, "5 eV": 11}, "plasmonic_quality_−ε1/ε2_at_633_nm": 0.45, "colour_CIELAB": {"L*": 78, "a*": 1, "b*": 10, "C*": 10}, "sunlight_absorbed_by_an_opaque_piece_percent": 37, "daylight_through_a_10_nm_film_percent": 36, "width_of_hyperbolic_range_eV": 0.0, "absorption_of_a_small_sphere_in_water_um2_per_um3": {"400 to 700 nm": 25, "700 to 1350 nm": 6.1}, "mean_interband_ε2_from_800_to_2500_nm": 28}, "ground_state": {"method": "r²SCAN", "program": "dft", "energy_above_hull_meV_per_atom": 86, "magnetic_order": "none"}, "notes_on_the_results": {"notes": ["The free electrons' plasma energy is 5.10 eV (5.1 along a, 4.9 along b and 5.3 along c). The mean ε₁ first rises through zero at 3.33 eV, but with an ε₂ of 7.1 that is too damped to count as a plasmon. The lowest zero that is sharp, or has little loss, is the plasmon at 17.65 eV.", "Up to 8 eV, the mean ε₂ of the transitions between bands has a local peak of 11 at 4.9 eV. It is already over 1 at 0.3 eV, the lowest energy that is looked at, so no onset is given. A clear window, in which it stays under 1 just above the plasmon, is looked for only where the plasmon lies under 5 eV.", "At 633 nm, by axis, ε is −9.0 + 13i along a, −7.3 + 11i along b and −1.7 + 15i along c. Depending on the polarisation, it reflects 64% along a, 61% along b and 51% along c, a contrast of 12 points by the unrounded values.", "Between 0.5 and 5 eV, a small sphere of it in water absorbs with its most prominent peak at 3.44 eV, where its cross-section for each volume is 40 μm² per μm³ and ε is 0.01 + 6.8i for the polarisation that absorbs most. The sphere's plasmon needs ε₁ near −3.5 and a small ε₂.", "From 2.78 eV to 3.45 eV, ε₁ is negative for one polarisation and positive for another, and that is the widest of several such stretches. But to count as hyperbolic it has to be larger in size than ε₂ in both, and no such range is 0.05 eV wide. Within that stretch it comes nearest at 3.26 eV, where ε is −0.44 + 7.2i along a, 0.42 + 6.4i along b and −0.53 + 8.6i along c.", "The remaining notes are on the crystal's structure and ground state.", "The crystal lies 86 meV per atom above another structure of this formula, one built by analogy with a form of Pt₂Al, in space group Pmma."]}, "run_times": {"this_property": ["r²SCAN single point with independent-particle optics (12 atoms, 468 k-points, 234-point k-mesh for the optics, 167 bands, k·p interpolation between the k-points): 3.1 min on 4 vCPUs (Intel Xeon)."]}}